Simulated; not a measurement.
{"material": "amorphous Hf₅₇Ba₄₃ oxide", "family": "amorphous high-κ oxides", "design": {"base": "Hf", "second": "Ba", "second_percent": 43, "third": null, "third_percent": 0, "fourth": null, "fourth_percent": 0, "nitrogen": 0}, "nominal_atomic_percent": {"Ba": 16.73, "Hf": 22.18, "O": 61.09}, "method": "One cell of this glass, which learned potentials quenched from the melt and DFT then relaxed. One cell's values scatter about the glass's. Springs kept the hot anions from pairing. So fast a quench leaves more disorder than a real glass has, and the composition may really crystallise or unmix. VASP then calculated the cells in r²SCAN+rVV10 at one k-point, without spin. A cell counts as relaxed if no force is over 0.15 eV/Å. A learned potential proposes how the ions follow a strain or a field, and directions in which it slides are pinned. That can leave one cell's modulus a fifth too high. The moduli are Voigt's averages, an upper bound. Neighbours are counted within 1.32 times the cation's usual distance to its three nearest anions, and their means are over the cations. The mean bond length averages each kind of bond's median. The formation energy is from the elements' crystals and molecules, whose runs had their own cutoff and k-meshes, with no correction. The electrons' responses are plain r²SCAN's. The spectrum is of independent electrons on a finer mesh, with the empty bands raised by HSE06's shift. Tauc's line is fitted where α is 30,000 to 200,000 per cm, and no gap is given where it ends well below the cells' lowest transitions. The index is at 633 nm, from ε∞ in a finite field, with that spectrum's dispersion.", "check_against_measurements": {"summary": "Against measurements on dense films and bulk glasses of oxides and oxynitrides, this method's mean error, and its root-mean-square error in a change, were: density 1% low and 5% (45 cases); Young's modulus 18% low and 21% (29 cases); index 1% high and 3% (34 cases); dielectric constant κ 3% low and 37% (76 cases); Tauc gap 13% low and 23% (31 cases, and 1 with no value). Over amorphous materials of all sorts, they were 1% high and 2% for 50 bond lengths, and 1% high and 13% for 53 coordination numbers. No formation energy or thermal conductivity was compared.", "properties": {"density": {"bar": "met", "least_change_taken_as_resolved": "12%"}, "Young's modulus": {"bar": "missed, with an error in a change of 21% (23% among films), against a bar of 11% and 64% for predicting no change", "least_change_taken_as_resolved": "26%"}, "refractive index": {"bar": "missed, with an error in a change of 4.1% among films, against a bar of 3.5% and 19% for predicting no change", "least_change_taken_as_resolved": "7%"}, "dielectric constant κ": {"bar": "missed, with an error in a change of 37% (45% among films), against a bar of 15% and 90% for predicting no change", "least_change_taken_as_resolved": "57%"}, "Tauc gap": {"bar": "missed, with an error in a change of 23%, against a bar of 9% and 39% for predicting no change", "least_change_taken_as_resolved": "26%"}, "mean bond length": {"bar": "missed, with an error in a change of 2.7% among films, against a bar of 2% and 22% for predicting no change", "least_change_taken_as_resolved": "4%"}, "mean coordination number": {"bar": "missed, with an error in a change of 13% (15% among films), against a bar of 10% and 69% for predicting no change", "least_change_taken_as_resolved": "17%"}}}, "atoms_in_the_cell": {"Ba": 17, "Hf": 22, "O": 61}, "density_g_per_cm3": 7.195, "youngs_modulus_gpa": 75.589, "mean_coordination": 6.333, "mean_bond_length_angstrom": 2.412, "formation_energy_ev_per_atom": -3.528, "bulk_modulus_gpa": 50.815, "shear_modulus_gpa": 30.186, "failures": [], "structure_from_the_learned_potential": {"cubic_cell_side_angstrom": 11.888, "positions_angstrom": {"Ba": [[3.601, 11.55, 6.824], [9.682, 4.594, 0.983], [0.179, 7.529, 0.366], [6.564, 2.824, 4.968], [2.693, 5.06, 9.56], [3.202, 5.206, 5.904], [8.617, 1.227, 9.946], [11.205, 6.703, 8.031], [7.095, 5.716, 8.417], [4.045, 8.134, 8.912], [2.222, 9.966, 3.097], [5.004, 2.637, 8.575], [6.935, 8.777, 5.712], [1.959, 1.913, 3.575], [10.502, 11.595, 6.939], [2.847, 4.913, 1.53], [7.619, 8.713, 1.626]], "Hf": [[11.676, 1.392, 0.614], [0.134, 5.479, 3.776], [6.051, 5.923, 11.723], [10.598, 10.64, 2.397], [1.561, 8.601, 6.536], [5.906, 2.681, 0.045], [10.669, 8.303, 4.709], [2.601, 1.643, 11.221], [1.205, 11.152, 9.436], [4.032, 8.296, 0.654], [4.878, 11.279, 10.77], [10.453, 10.384, 10.866], [1.042, 2.338, 7.217], [8.452, 1.24, 1.619], [9.199, 3.336, 7.354], [8.265, 11.404, 4.3], [7.036, 9.277, 9.702], [6.289, 5.534, 2.808], [5.123, 11.699, 2.364], [10.305, 2.11, 4.277], [11.527, 3.73, 9.609], [8.838, 5.716, 4.587]], "O": [[2.081, 7.034, 7.581], [3.819, 0.312, 3.684], [2.93, 2.398, 6.586], [4.093, 6.603, 11.249], [2.977, 9.392, 5.483], [10.526, 4.232, 4.379], [5.535, 10.529, 8.965], [4.602, 9.844, 1.851], [5.327, 7.036, 1.657], [6.728, 7.544, 10.694], [0.694, 4.283, 7.725], [7.283, 6.89, 3.979], [9.201, 1.986, 5.873], [11.074, 11.611, 9.411], [10.306, 2.176, 2.122], [2.382, 7.862, 1.5], [6.642, 8.186, 8.068], [5.974, 1.193, 10.522], [2.071, 9.785, 8.125], [6.342, 1.344, 1.693], [8.247, 1.508, 3.609], [5.03, 4.739, 4.074], [9.798, 4.687, 8.791], [7.871, 4.373, 3.333], [4.01, 0.514, 0.51], [8.03, 11.062, 6.181], [7.634, 6.055, 1.046], [10.352, 0.026, 4.137], [6.508, 10.283, 11.451], [9.418, 7.211, 5.941], [0.261, 9.47, 10.396], [5.481, 4.335, 1.244], [8.209, 4.68, 6.195], [10.801, 2.292, 8.154], [6.388, 10.962, 3.761], [9.172, 9.524, 3.982], [7.997, 2.562, 0.167], [10.836, 2.763, 11.214], [10.241, 6.706, 3.445], [0.123, 1.974, 5.415], [0.157, 5.516, 10.353], [1.544, 2.427, 0.931], [9.98, 0.199, 0.192], [6.383, 4.299, 10.615], [1.504, 2.675, 9.68], [11.527, 9.207, 6.353], [8.558, 11.196, 2.113], [7.554, 2.686, 8.092], [1.188, 0.372, 7.711], [3.168, 0.248, 9.731], [8.952, 9.778, 9.735], [4.721, 5.053, 7.959], [1.799, 4.431, 3.897], [0.264, 11.853, 2.071], [0.602, 7.084, 5.029], [11.719, 9.229, 3.2], [3.961, 3.115, 11.135], [10.259, 9.387, 0.774], [0.245, 5.461, 1.849], [3.722, 9.562, 11.009], [0.978, 0.283, 11.268]]}}, "structure_relaxed_by_dft": {"cubic_cell_side_angstrom": 11.865, "positions_angstrom": {"Ba": [[3.621, 11.52, 6.888], [9.673, 4.593, 0.975], [0.163, 7.529, 0.409], [6.528, 2.846, 4.958], [2.661, 5.06, 9.554], [3.169, 5.181, 5.901], [8.62, 1.244, 9.918], [11.174, 6.713, 8.068], [7.121, 5.73, 8.386], [4.059, 8.092, 8.873], [2.259, 9.872, 3.185], [5.0, 2.671, 8.56], [6.689, 8.815, 5.62], [1.937, 1.879, 3.583], [10.473, 11.566, 6.93], [2.825, 4.884, 1.528], [7.601, 8.738, 1.628]], "Hf": [[11.656, 1.386, 0.621], [0.134, 5.477, 3.782], [6.026, 5.923, 11.682], [10.594, 10.615, 2.424], [1.599, 8.546, 6.528], [5.909, 2.691, 0.035], [10.664, 8.292, 4.712], [2.595, 1.635, 11.201], [1.204, 11.116, 9.425], [4.008, 8.28, 0.64], [4.869, 11.257, 10.723], [10.43, 10.357, 10.85], [1.034, 2.325, 7.226], [8.441, 1.246, 1.607], [9.178, 3.326, 7.314], [8.254, 11.393, 4.3], [7.021, 9.266, 9.634], [6.283, 5.548, 2.789], [5.099, 11.683, 2.337], [10.27, 2.115, 4.271], [11.488, 3.717, 9.587], [8.823, 5.726, 4.577]], "O": [[2.03, 6.996, 7.626], [3.814, 0.28, 3.693], [2.925, 2.404, 6.585], [4.065, 6.589, 11.227], [3.141, 9.233, 5.554], [10.5, 4.226, 4.399], [5.495, 10.508, 8.916], [4.573, 9.83, 1.832], [5.327, 7.048, 1.634], [6.684, 7.529, 10.611], [0.68, 4.279, 7.714], [7.264, 6.904, 3.979], [9.156, 1.938, 5.867], [11.057, 11.592, 9.4], [10.302, 2.178, 2.122], [2.378, 7.84, 1.535], [6.637, 8.188, 7.993], [5.969, 1.198, 10.487], [2.076, 9.754, 8.104], [6.331, 1.351, 1.682], [8.236, 1.525, 3.599], [5.009, 4.752, 4.054], [9.769, 4.669, 8.77], [7.855, 4.379, 3.311], [4.016, 0.513, 0.499], [7.961, 11.003, 6.17], [7.622, 6.07, 1.026], [10.341, 0.028, 4.141], [6.502, 10.26, 11.401], [9.463, 7.163, 5.947], [0.259, 9.433, 10.372], [5.475, 4.338, 1.233], [8.166, 4.658, 6.159], [10.773, 2.278, 8.136], [6.393, 10.919, 3.699], [9.185, 9.519, 3.986], [7.989, 2.583, 0.163], [10.811, 2.746, 11.193], [10.236, 6.702, 3.432], [0.106, 1.964, 5.422], [0.138, 5.495, 10.363], [1.545, 2.425, 0.931], [9.957, 0.203, 0.189], [6.372, 4.296, 10.576], [1.492, 2.658, 9.644], [11.566, 9.23, 6.305], [8.558, 11.185, 2.126], [7.535, 2.686, 8.071], [1.187, 0.355, 7.694], [3.165, 0.252, 9.701], [8.942, 9.741, 9.709], [4.709, 5.112, 7.956], [1.777, 4.398, 3.9], [0.283, 11.829, 2.082], [0.654, 7.08, 5.019], [11.722, 9.183, 3.18], [3.946, 3.117, 11.11], [10.226, 9.373, 0.781], [0.255, 5.435, 1.852], [3.703, 9.546, 10.968], [0.978, 0.274, 11.251]]}}, "run_times": ["melt and quench on the learned potential PET-MAD-S 1.6 (with VASP's single points, to correct its pressure), 6 runs (98 to 100 atoms): 6,244 to 13,616 s each on 4 vCPUs (AMD EPYC, Intel Xeon).", "r²SCAN+rVV10 relaxation in VASP, 6 runs (98 to 100 atoms): 515 to 1,794 s each on 16 vCPUs (AMD EPYC).", "r²SCAN response to a field in VASP, 4 runs (98 to 100 atoms): 1,176 to 2,937 s each on 16 vCPUs (AMD EPYC, Intel Xeon).", "r²SCAN+rVV10 force constants in VASP, 4 runs (98 to 100 atoms): 730 to 902 s each on 16 vCPUs (AMD EPYC, Intel Xeon).", "r²SCAN+rVV10 elastic constants in VASP, 5 runs (98 to 100 atoms): 1,312 to 3,896 s each on 16 vCPUs (AMD EPYC, Intel Xeon).", "HSE06 levels in VASP, 4 runs (98 to 100 atoms): 269 to 463 s each on 16 vCPUs (AMD EPYC, Intel Xeon).", "r²SCAN optical spectrum in VASP, 4 runs (98 to 100 atoms): 933 to 1,722 s each on 16 vCPUs (AMD EPYC).", "r²SCAN+rVV10 elastic constants in VASP, with no result: 2,004 s on 16 vCPUs (AMD EPYC)."]}